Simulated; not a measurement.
{"material": "amorphous B₄₆Si₃₁Zr₂₃ oxide", "family": "silicate glasses and oxynitrides", "design": {"base": "B", "second": "Si", "second_percent": 31, "third": "Zr", "third_percent": 23, "fourth": null, "fourth_percent": 0, "nitrogen": 0}, "nominal_atomic_percent": {"B": 16.61, "O": 63.9, "Si": 11.19, "Zr": 8.3}, "method": "One cell of this glass, which learned potentials quenched from the melt and DFT then relaxed. One cell's values scatter about the glass's. Springs kept the hot anions from pairing. So fast a quench leaves more disorder than a real glass has, and the composition may really crystallise or unmix. VASP then calculated the cells in r²SCAN+rVV10 at one k-point, without spin. A cell counts as relaxed if no force is over 0.15 eV/Å. A learned potential proposes how the ions follow a strain or a field, and directions in which it slides are pinned. That can leave one cell's modulus a fifth too high. The moduli are Voigt's averages, an upper bound. Neighbours are counted within 1.32 times the cation's usual distance to its three nearest anions, and their means are over the cations. The mean bond length averages each kind of bond's median. The formation energy is from the elements' crystals and molecules, whose runs had their own cutoff and k-meshes, with no correction. The electrons' responses are plain r²SCAN's. The spectrum is of independent electrons on a finer mesh, with the empty bands raised by HSE06's shift. Tauc's line is fitted where α is 30,000 to 200,000 per cm, and no gap is given where it ends well below the cells' lowest transitions. The index is at 633 nm, from ε∞ in a finite field, with that spectrum's dispersion.", "check_against_measurements": {"summary": "Against measurements on dense films and bulk glasses of oxides and oxynitrides, this method's mean error, and its root-mean-square error in a change, were: density 1% low and 5% (45 cases); Young's modulus 18% low and 21% (29 cases); index 1% high and 3% (34 cases); dielectric constant κ 3% low and 37% (76 cases); Tauc gap 13% low and 23% (31 cases, and 1 with no value). Over amorphous materials of all sorts, they were 1% high and 2% for 50 bond lengths, and 1% high and 13% for 53 coordination numbers. No formation energy or thermal conductivity was compared.", "properties": {"density": {"bar": "met", "least_change_taken_as_resolved": "12%"}, "Young's modulus": {"bar": "missed, with an error in a change of 21% (23% among films), against a bar of 11% and 64% for predicting no change", "least_change_taken_as_resolved": "26%"}, "refractive index": {"bar": "missed, with an error in a change of 4.1% among films, against a bar of 3.5% and 19% for predicting no change", "least_change_taken_as_resolved": "7%"}, "dielectric constant κ": {"bar": "missed, with an error in a change of 37% (45% among films), against a bar of 15% and 90% for predicting no change", "least_change_taken_as_resolved": "57%"}, "Tauc gap": {"bar": "missed, with an error in a change of 23%, against a bar of 9% and 39% for predicting no change", "least_change_taken_as_resolved": "26%"}, "mean bond length": {"bar": "missed, with an error in a change of 2.7% among films, against a bar of 2% and 22% for predicting no change", "least_change_taken_as_resolved": "4%"}, "mean coordination number": {"bar": "missed, with an error in a change of 13% (15% among films), against a bar of 10% and 69% for predicting no change", "least_change_taken_as_resolved": "17%"}}}, "atoms_in_the_cell": {"B": 16, "O": 62, "Si": 11, "Zr": 8}, "density_g_per_cm3": 3.018, "youngs_modulus_gpa": 64.878, "mean_coordination": 4.086, "mean_bond_length_angstrom": 1.715, "formation_energy_ev_per_atom": -2.918, "bulk_modulus_gpa": 47.934, "shear_modulus_gpa": 25.454, "failures": [], "structure_from_the_learned_potential": {"cubic_cell_side_angstrom": 10.665, "positions_angstrom": {"B": [[0.868, 5.865, 3.727], [2.998, 8.964, 6.326], [0.156, 2.927, 1.389], [3.261, 4.988, 7.438], [1.052, 8.102, 2.445], [10.331, 6.182, 1.602], [6.127, 7.344, 1.327], [1.522, 4.036, 10.369], [5.232, 3.32, 3.885], [4.953, 8.323, 9.205], [0.013, 9.962, 3.775], [3.908, 3.389, 9.931], [3.986, 2.58, 7.495], [5.526, 5.359, 5.2], [0.214, 0.553, 7.775], [4.974, 9.117, 2.59]], "O": [[8.036, 9.183, 9.318], [1.247, 2.518, 2.122], [8.261, 4.734, 3.797], [10.189, 10.121, 8.215], [9.585, 2.733, 1.852], [2.167, 5.65, 7.049], [7.179, 1.826, 2.513], [4.685, 4.199, 0.008], [1.174, 7.28, 3.659], [10.594, 3.091, 4.386], [8.45, 3.082, 7.896], [5.36, 7.795, 2.367], [10.239, 9.403, 4.938], [5.098, 3.924, 2.642], [2.14, 5.225, 4.157], [8.566, 5.197, 6.366], [9.184, 5.88, 0.956], [1.612, 5.357, 10.015], [4.063, 1.388, 6.899], [1.372, 7.797, 9.343], [7.278, 3.104, 0.218], [9.412, 5.37, 8.934], [0.159, 4.216, 7.249], [3.167, 0.213, 10.543], [0.341, 3.542, 0.167], [5.68, 4.018, 4.984], [2.576, 3.193, 10.166], [5.978, 5.87, 6.384], [10.651, 5.549, 4.888], [8.352, 8.908, 6.695], [4.426, 9.332, 3.804], [0.401, 9.324, 2.668], [2.466, 8.261, 2.009], [7.85, 0.592, 7.68], [10.254, 1.452, 6.943], [5.43, 9.638, 9.477], [10.663, 0.678, 3.725], [5.054, 9.975, 1.565], [4.384, 2.64, 8.828], [8.744, 7.243, 4.714], [6.168, 5.945, 1.123], [5.063, 1.722, 0.867], [7.217, 0.361, 0.288], [0.397, 7.35, 1.323], [4.982, 2.021, 4.105], [6.857, 8.194, 0.572], [8.18, 2.033, 5.417], [3.302, 3.666, 6.901], [2.573, 10.071, 5.643], [3.502, 5.879, 1.672], [5.618, 7.67, 8.223], [2.148, 2.151, 4.665], [4.229, 5.418, 8.246], [0.214, 5.365, 2.548], [3.333, 9.133, 7.672], [6.754, 5.438, 8.947], [3.158, 7.78, 5.695], [3.093, 0.687, 2.546], [1.483, 0.778, 8.18], [10.475, 7.469, 6.812], [4.907, 6.126, 4.3], [4.125, 7.737, 10.101]], "Si": [[9.253, 4.437, 7.596], [8.996, 5.656, 4.877], [5.699, 6.088, 7.937], [0.893, 2.004, 3.619], [8.596, 9.846, 7.979], [6.852, 9.586, 10.337], [3.991, 0.535, 1.219], [8.638, 1.776, 6.914], [4.79, 4.952, 1.454], [6.705, 1.765, 0.976], [9.5, 8.244, 5.768]], "Zr": [[7.908, 4.918, 10.452], [3.363, 7.221, 3.807], [3.29, 0.211, 8.56], [3.641, 0.632, 4.463], [0.623, 6.42, 8.268], [1.365, 4.026, 5.598], [8.548, 2.773, 3.585], [2.423, 7.155, 0.27]]}}, "structure_relaxed_by_dft": {"cubic_cell_side_angstrom": 10.664, "positions_angstrom": {"B": [[0.871, 5.86, 3.729], [2.983, 8.962, 6.332], [0.146, 2.96, 1.38], [3.275, 4.981, 7.433], [1.053, 8.107, 2.448], [10.327, 6.184, 1.608], [6.092, 7.343, 1.326], [1.518, 4.052, 10.347], [5.247, 3.305, 3.855], [4.947, 8.319, 9.186], [0.009, 9.972, 3.771], [3.9, 3.367, 9.913], [3.996, 2.564, 7.459], [5.546, 5.337, 5.197], [0.236, 0.55, 7.777], [4.947, 9.121, 2.609]], "O": [[8.033, 9.183, 9.329], [1.248, 2.564, 2.115], [8.262, 4.738, 3.806], [10.2, 10.117, 8.218], [9.573, 2.758, 1.843], [2.173, 5.639, 7.052], [7.173, 1.817, 2.528], [4.682, 4.175, 10.652], [1.158, 7.279, 3.664], [10.598, 3.091, 4.377], [8.452, 3.088, 7.918], [5.317, 7.79, 2.37], [10.222, 9.434, 4.94], [5.115, 3.924, 2.618], [2.156, 5.226, 4.151], [8.579, 5.203, 6.378], [9.166, 5.896, 0.974], [1.629, 5.373, 9.992], [4.084, 1.372, 6.857], [1.374, 7.818, 9.343], [7.254, 3.104, 0.231], [9.429, 5.375, 8.939], [0.167, 4.196, 7.248], [3.143, 0.224, 10.56], [0.329, 3.58, 0.159], [5.705, 3.995, 4.959], [2.564, 3.198, 10.138], [5.998, 5.83, 6.39], [10.659, 5.533, 4.897], [8.357, 8.895, 6.709], [4.428, 9.339, 3.838], [0.401, 9.327, 2.669], [2.477, 8.264, 2.021], [7.856, 0.588, 7.687], [10.263, 1.458, 6.96], [5.419, 9.641, 9.464], [0.008, 0.692, 3.705], [5.014, 9.977, 1.577], [4.365, 2.598, 8.81], [8.762, 7.246, 4.716], [6.141, 5.946, 1.111], [5.039, 1.723, 0.886], [7.196, 0.363, 0.296], [0.401, 7.346, 1.321], [4.986, 2.006, 4.066], [6.825, 8.199, 0.578], [8.19, 2.052, 5.435], [3.323, 3.662, 6.879], [2.539, 10.064, 5.647], [3.486, 5.861, 1.648], [5.617, 7.665, 8.206], [2.152, 2.156, 4.672], [4.243, 5.405, 8.244], [0.214, 5.36, 2.55], [3.357, 9.146, 7.673], [6.769, 5.448, 8.957], [3.134, 7.774, 5.696], [3.058, 0.694, 2.578], [1.518, 0.766, 8.167], [10.501, 7.477, 6.796], [4.907, 6.116, 4.319], [4.126, 7.73, 10.09]], "Si": [[9.266, 4.437, 7.604], [9.005, 5.657, 4.886], [5.713, 6.08, 7.936], [0.91, 2.012, 3.605], [8.604, 9.84, 7.991], [6.839, 9.585, 10.341], [3.957, 0.546, 1.248], [8.646, 1.781, 6.933], [4.78, 4.938, 1.428], [6.686, 1.765, 0.992], [9.511, 8.256, 5.769]], "Zr": [[7.923, 4.908, 10.457], [3.356, 7.197, 3.814], [3.329, 0.225, 8.583], [3.65, 0.628, 4.502], [0.636, 6.436, 8.265], [1.376, 4.018, 5.598], [8.552, 2.772, 3.594], [2.42, 7.172, 0.27]]}}, "run_times": ["melt and quench on the learned potential PET-MAD-S 1.6 (with VASP's single points, to correct its pressure), 6 runs (97 atoms): 2,841 to 3,114 s each on 4 vCPUs (Intel Xeon).", "r²SCAN+rVV10 relaxation in VASP, 6 runs (97 atoms): 246 to 377 s each on 16 vCPUs (AMD EPYC, Intel Xeon).", "r²SCAN response to a field in VASP, 4 runs (97 atoms): 883 to 1,540 s each on 16 vCPUs (Intel Xeon).", "r²SCAN response to a field in VASP (again, by damped steps, as the Born charges had missed their sum rule), 3 runs (97 atoms): 1,080 to 2,720 s each on 16 vCPUs (AMD EPYC, Intel Xeon).", "r²SCAN+rVV10 force constants in VASP, 4 runs (97 atoms): 456 to 765 s each on 16 vCPUs (AMD EPYC, Intel Xeon).", "r²SCAN+rVV10 elastic constants in VASP, 5 runs (97 atoms): 722 to 1,010 s each on 16 vCPUs (AMD EPYC, Intel Xeon).", "HSE06 levels in VASP, 4 runs (97 atoms): 101 to 162 s each on 16 vCPUs (AMD EPYC, Intel Xeon).", "r²SCAN optical spectrum in VASP, 4 runs (97 atoms): 413 to 705 s each on 16 vCPUs (AMD EPYC, Intel Xeon).", "r²SCAN+rVV10 elastic constants in VASP, with no result: 1,069 s on 16 vCPUs (AMD EPYC)."]}